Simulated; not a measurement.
{"formula": "La(OH)2I", "space_group": "P2_1/m", "property": "refractive index and optical absorption", "method": {"name": "r²SCAN by independent particles, moved to HSE06's gap, without excitons, local fields, phonons or spin–orbit coupling", "program": "dft", "known_error": "In our tests on 54 crystals with direct gaps over 1.2 eV, it missed the refractive index measured below the gap by 3% on average, while Abbe numbers were about a quarter too high, and absorption near the edge was often only half the measured."}, "notes": ["If p, d or f levels of I form a band edge, spin–orbit coupling mixes them, which can brighten a weak or forbidden transition, though not one that parity forbids, and can shrink the spread between polarisations. r²SCAN misplaces the f levels of La, so the transitions from or to them are unreliable.", "The remaining notes are on the crystal's structure and ground state.", "The gap in r²SCAN is typically 20 to 30% too narrow, by our tests.", "With spin–orbit coupling a gap in r²SCAN is usually too narrow, so it needn't be nearer the real one than the gap without."], "caution": "Some of these results are doubtful; see the notes after them.", "values": {"refractive_index_at_long_wavelengths": 2.01, "electronic_permittivity": 4.02, "refractive_index_at_589_nm": 2.06, "refractive_index_at_589_nm_by_polarisation": {"nearly perpendicular to the bc plane": 2.02, "along b": 2.06, "at 4° from c": 2.09}, "birefringence_at_long_wavelengths": 0.065, "birefringence_at_589_nm": 0.07, "abbe_number": 27, "onset_of_direct_absorption_at_1_per_μm_eV": 4.42, "onset_above_band_gap_eV": 0.26, "onset_of_direct_absorption_at_10_per_μm_eV": 4.94, "direct_absorption_at_589_nm_per_μm": 0, "efficiency_of_an_ideal_solar_cell_0.5_μm_thick_by_direct_absorption_percent": 0.0}, "structure": {"cell": {"a": 6.574, "b": 4.114, "c": 7.638, "beta": 113.27}, "sites": [["La", "2e", 0.1961, 0.25, 0.3904], ["O", "2e", 0.0637, 0.25, 0.6492], ["O", "2e", 0.6036, 0.25, 0.4341], ["H", "2e", 0.1772, 0.25, 0.7774], ["H", "2e", 0.5992, 0.25, 0.3059], ["I", "2e", 0.7233, 0.25, 0.936]], "relaxed_in": "r²SCAN", "starting_structure": "a calculated one, made by putting other elements into a structure from the Materials Project or the Crystallography Open Database and relaxing it with the learned potential PET-OMat"}, "ground_state": {"method": "r²SCAN", "program": "dft", "energy_above_hull_meV_per_atom": 0, "magnetic_order": "none"}, "notes_on_the_results": {"notes": ["Every transition is moved up by 0.78 eV, which makes the least direct gap 4.16 eV, as in HSE06. That is also its band gap.", "The transition across r²SCAN's least direct gap, at Γ, is forbidden or nearly so: its Kane energy 2|p|²/m is under 0.01 eV. The first transition at that point whose mean Kane energy is 1 eV or more lies 1.07 eV higher.", "Some polarisation reaches 1 per μm at 4.40 eV, and at 4.54 eV all of them do, a spread of 0.15 eV. The first polarisation lies along b and the last at 38° from c, 90° apart.", "Up to 11 eV, the mean ε₂, smoothed by 0.1 eV, has a peak of 7.3 at 7.1 eV.", "Spin–orbit coupling, which is left out, narrows the least direct gap by 0.34 eV, and may move the onsets by as much.", "The onsets share the error of HSE06's gap. In our tests on crystals other than halides to which it gave 4 to 6 eV, HSE06 missed 14 measured band gaps by 0.4 eV on average, nearly always too narrow, and 28 edges of absorption by as much, either way."]}, "run_times": {"this_property": ["HSE06 single point with band energies (12 atoms, 45 k-points, bands at 8 k-points): 17 s on 16 vCPUs (Intel Xeon).", "r²SCAN single point with independent-particle optics (12 atoms, 96 k-points, 48-point k-mesh for the optics, 106 bands, k·p interpolation between the k-points): 47 s on 4 vCPUs (Intel Xeon).", "r²SCAN single point with independent-particle optics (12 atoms, 96 k-points, 1 k-point for the optics, 45 empty bands): 18 s on 4 vCPUs (Intel Xeon).", "Together these used 8.9 vCPU-minutes."]}}